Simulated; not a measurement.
{"formula": "La2Ag3InGa4", "space_group": "P-4m2", "property": "surface energy and work function", "of": {"face": "(0 0 1)", "terminations": ["half a plane of La, with Ag at 1.28 Å beneath it as cut", "half a plane of La, with Ga at 1.24 Å beneath it as cut"]}, "method": {"name": "r²SCAN on a slab", "program": "dft", "known_error": "In our r²SCAN tests, work functions were 0.2 eV too low on average and up to 0.7 (37 faces of 16 crystals), and five elements' mean surface energies within 21% of measurement; compounds' are untested."}, "notes": ["The surface stress is rough: in our test on one face of a metal, it went from 0.8 to 1.9 N/m with the mesh and the thickness.", "The cut leaves half of one plane on each side, and a face that ends in a whole plane can have very different values.", "The cut breaks 20.4 La–Ga (3.37 to 3.46 Å), 15.3 La–Ag (3.38 to 3.61 Å), 5.1 Ag–Ga (2.52 Å) and 5.1 La–In (3.61 Å) bonds per nm², for the two new faces together.", "The slab's two sides differ, so its energy and stress are their means, and any pair of numbers is in the order of the terminations.", "The slab is bare and stoichiometric. A learned potential (PET-OMat) chose its cut and starting positions, from which r²SCAN relaxed it, with its middle held. A reconstruction may have been missed, and no other thickness was tried."], "values": {"mean_surface_energy_J_per_m2": 1.3, "work_function_eV": [2.5, 2.74], "mean_tensile_surface_stress_averaged_over_directions_N_per_m": -0.1, "outer_atoms_move_out_from_slab_middle_A": [{"La": -0.46}, {"La": -0.44}]}, "structure": {"cell": {"a": 4.429, "c": 11.021}, "sites": [["La", "2g", 0, 0.5, 0.2584], ["Ag", "1a", 0, 0, 0], ["Ag", "2g", 0, 0.5, 0.6258], ["In", "1b", 0.5, 0.5, 0], ["Ga", "1c", 0.5, 0.5, 0.5], ["Ga", "1d", 0, 0, 0.5], ["Ga", "2g", 0, 0.5, 0.8543]], "relaxed_in": "r²SCAN", "starting_structure": "a calculated one from the Alexandria database", "slab": {"atoms": 20, "thickness_A": 11.0, "surface_cell": {"a": 4.43, "b": 8.86, "gamma": 90.0}}}, "ground_state": {"method": "r²SCAN", "program": "dft", "energy_above_hull_meV_per_atom": 42, "magnetic_order": "none"}, "notes_on_the_results": {"notes": ["Another cut of this face gives 1.22 J/m², as the mean of its two sides."]}, "run_times": {"this_property": ["The learned potential PET-OMat, first guess at the structure, which DFT may not use (10 atoms): 10 s on 4 vCPUs (AMD EPYC).", "The learned potential PET-OMat, screening and relaxations of candidate slabs, 3 runs (at most 112 atoms): from 25 s (1 face) to 3.6 min (13 faces) on 16 vCPUs (Intel Xeon), summing to 4.5 min.", "r²SCAN relaxation in a fixed cell, 4 runs (cell with vacuum): from 25 s (10 atoms, 81 k-points, 4 steps) to 2.4 min (40 atoms, 18 k-points, 5 steps) on 16 vCPUs (Intel Xeon), summing to 4.7 min.", "r²SCAN single point, 7 runs: from 22 s (10 atoms, 1,014 k-points) to 2.6 min (40 atoms, 45 k-points, cell with vacuum) on 16 vCPUs (Intel Xeon), summing to 9.2 min.", "r²SCAN single point (10 atoms, 169 k-points, cell with vacuum): 69 s on 4 vCPUs (Intel Xeon).", "Together these used 5.0 vCPU-hours.", "These runs were for 4 cuts of its faces together."]}}